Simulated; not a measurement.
{"material": "amorphous Ge₂₂As₁₉Se₃₁Te₂₈", "nominal_atomic_percent": {"As": 19.0, "Ge": 22.0, "Se": 31.0, "Te": 28.0}, "how_its_cells_were_made": "A learned potential (a NEP) cooled 6 melts of about 100 atoms (starting temperature 1200 K) at 0.7 K/ps, under 0.3 GPa, and another, PET-MAD, annealed them. VASP, in r²SCAN+rVV10 without spin, then relaxed each glass's atoms and volume at 0 K. The melts were cooled under a load, which was chosen to bring six trial glasses near their measured densities. So fast a quench leaves more disorder than a real glass has, and the composition may really crystallise or unmix.", "cell": "Number 2 of 6. One cell's values scatter about the glass's.", "atoms_in_the_cell": {"As": 20, "Ge": 23, "Se": 32, "Te": 29}, "structure": {"method": "A learned potential's quench, last relaxed in r²SCAN+rVV10 by our DFT code.", "cubic_cell_side_angstrom": 14.821, "positions_angstrom": {"As": [[9.54, 12.5, 5.18], [11.87, 1.2, 0.03], [13.19, 2.44, 8.95], [8.54, 5.1, 6.25], [9.37, 2.34, 2.88], [1.42, 3.91, 11.63], [13.54, 8.71, 1.73], [6.74, 3.4, 6.6], [6.05, 1.02, 13.05], [11.8, 2.2, 2.28], [0.62, 2.56, 4.96], [5.06, 5.04, 7.43], [9.46, 12.51, 8.71], [8.13, 1.84, 0.78], [1.25, 12.26, 12.02], [9.51, 10.71, 6.91], [8.66, 14.18, 0.96], [6.9, 10.9, 11.4], [5.96, 2.92, 10.14], [11.53, 10.18, 1.45]], "Ge": [[5.93, 4.74, 2.12], [1.98, 8.55, 10.97], [9.42, 4.81, 2.57], [4.07, 11.34, 8.94], [11.93, 8.92, 5.17], [14.43, 12.46, 1.77], [4.32, 12.69, 6.03], [2.91, 13.24, 2.91], [7.9, 12.84, 12.69], [9.66, 7.77, 0.56], [14.79, 5.8, 11.13], [8.73, 7.66, 11.38], [3.12, 0.18, 10.45], [12.39, 5.27, 5.02], [3.33, 6.87, 3.28], [13.17, 1.63, 5.35], [5.49, 11.26, 4.44], [12.61, 10.9, 10.48], [12.27, 8.39, 12.2], [12.57, 3.2, 12.25], [6.51, 9.41, 13.31], [3.1, 8.11, 0.19], [2.42, 4.0, 2.09]], "Se": [[10.43, 7.01, 13.02], [11.83, 12.83, 9.35], [11.48, 6.95, 6.42], [3.93, 4.57, 3.94], [3.78, 1.56, 12.3], [7.85, 2.7, 8.6], [1.06, 6.92, 9.37], [0.76, 12.86, 3.82], [12.31, 0.25, 3.62], [11.92, 10.66, 6.8], [5.42, 5.22, 9.77], [9.32, 14.18, 6.98], [2.44, 12.0, 7.32], [4.24, 11.31, 2.44], [12.08, 1.35, 10.82], [6.74, 13.08, 0.0], [8.11, 9.65, 0.23], [0.87, 2.27, 2.54], [7.93, 5.99, 4.11], [6.7, 14.44, 11.2], [7.46, 12.52, 3.91], [3.83, 14.59, 4.67], [4.27, 9.94, 13.77], [4.98, 7.59, 1.76], [12.58, 5.02, 10.65], [8.36, 5.6, 0.58], [12.16, 12.29, 2.41], [8.91, 9.89, 10.55], [10.91, 3.21, 13.93], [6.67, 7.21, 12.41], [12.1, 10.7, 12.8], [0.72, 2.57, 9.66]], "Te": [[10.03, 9.42, 3.48], [4.1, 0.87, 8.04], [6.12, 12.66, 7.98], [3.1, 3.29, 7.31], [3.18, 8.29, 5.46], [9.25, 5.85, 9.66], [10.2, 14.11, 13.64], [11.18, 3.2, 6.0], [0.08, 5.0, 5.68], [3.83, 12.57, 11.35], [7.78, 7.16, 7.7], [14.8, 3.02, 13.59], [0.59, 14.65, 11.03], [2.8, 14.1, 0.45], [14.47, 7.41, 13.18], [0.06, 14.5, 0.22], [1.16, 6.26, 1.95], [0.43, 10.82, 9.99], [3.32, 6.02, 13.25], [14.3, 9.08, 4.2], [4.15, 8.83, 9.26], [4.16, 3.86, 0.04], [5.85, 8.85, 5.33], [5.92, 1.86, 2.18], [12.0, 8.55, 9.6], [11.87, 5.78, 2.52], [0.41, 10.32, 0.56], [13.78, 0.3, 7.48], [7.26, 3.28, 12.38]]}}, "density": {"method": "The volume that VASP's r²SCAN+rVV10 gave after the learned potential's quench.", "known_error": "It was about 4% under the measured density in 32 chalcogenide glasses and films.", "g_per_cm3": 4.79}, "thermal_conductivity": {"method": "Calculated by the harmonic theory of Allen and Feldman, in r²SCAN+rVV10 without spin, by our plane-wave PAW DFT code. That relaxed the cell's atoms again at its volume, to 0.003 eV/Å, and found its force constants by perturbation theory, at 300 eV and Γ. They were interpolated to 4×4×4 wavevectors, with the long-ranged forces of the Born charges. A mode's diffusivity sums its couplings to the others by the heat flux, and we gave that sum's delta function a Gaussian's standard deviation of 0.35 meV, which is four spacings of the lower half of the modes. The modes have Bose–Einstein statistics, and the structure is frozen at every temperature. Anharmonicity, the long free paths of sound waves, any electrons' heat and a film's interfaces are left out.", "known_error": "It usually reads low, and it failed its check on changes. For about 35 chalcogenide glasses and films at room temperature, it gave a median of about 0.75 of the measured value, and 0.6 to 1.15 for eight in ten. Most bulk selenides read about 0.7, as did Ge₂Sb₂Te₅, the best-measured film, while one laboratory's films and two Te-rich glasses mostly read high. It followed the changes among bulk Ge–Ga–Se glasses, but among like tellurides it did worse than assuming none. Other temperatures are unchecked, and many such glasses soften or crystallise below 600 K.", "at_300_k_w_per_m_k": 0.124, "along_x_y_and_z_at_300_k_w_per_m_k": [0.123, 0.127, 0.122], "by_temperature_w_per_m_k": {"100 K": 0.115, "150 K": 0.12, "200 K": 0.122, "250 K": 0.123, "300 K": 0.124, "400 K": 0.125, "500 K": 0.125, "600 K": 0.125}}, "dielectric_response": {"method": "Perturbation theory in r²SCAN+rVV10 by our DFT code, on one shifted k-point, with the ions' part from the harmonic modes at Γ. One soft mode can dominate that part in a cell.", "known_error": "These weren't checked against measurements, and defect levels in a quenched cell's gap can inflate them. In 99 chalcogenide cells the electronic constant was a median 6% above that of a method in VASP, and the static one 9%. In this cell, the program warned that the k-points may be too few for this response.", "electronic_dielectric_constant": 10.5, "static_dielectric_constant": 15.2, "mean_born_charges_e": {"As": 0.8, "Ge": 2.25, "Se": -1.55, "Te": -0.63}}, "run_times": ["r²SCAN+rVV10 relaxation, perturbation theory with a field and Allen–Feldman sums in our DFT code (104 atoms): 3,354 s on 16 vCPUs (AMD EPYC)."]}